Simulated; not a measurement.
{"formula": "K3Y2CrSe6", "space_group": "C2/m", "property": "refractive index and optical absorption", "method": {"name": "r²SCAN+rVV10 by independent particles, moved to HSE06's gap, without excitons, local fields, phonons or spin–orbit coupling", "program": "dft", "known_error": "We have no test on magnets, and in our tests on 54 other crystals with direct gaps over 1.2 eV, it missed the refractive index measured below the gap by 3% on average."}, "notes": ["In a magnet one shift for all transitions is crude, and those within an ion's own shell, which colour many such crystals, are missing.", "HSE06 can open a false gap in a magnetic chalcogenide, pnictide or intermetallic compound of V, Cr, Fe, Co or Ni that is really a metal, or make a real gap far too wide: in one of our tests three times the measured one.", "The onsets share the error of HSE06's gap. In our tests on 44 magnetic insulators of 3d metals, HSE06 missed the measured gap, mostly an edge of absorption, by 0.7 eV on average, and was usually too wide.", "The remaining notes are on the crystal's structure and ground state.", "Without a U, the gap in r²SCAN+rVV10 of a compound with moments on an open d shell can be several times too narrow.", "r²SCAN+rVV10 can choose the wrong magnetic order, or give one to a crystal that really has none."], "caution": "The crystal's structure or ground state is in some doubt; see the notes after the results.", "structure": {"cell": {"a": 7.024, "b": 12.171, "c": 7.893, "beta": 107.38}, "sites": [["K", "2a", 0, 0, 0], ["K", "4g", 0, 0.3274, 0], ["Y", "4h", 0, 0.166, 0.5], ["Cr", "2d", 0, 0.5, 0.5], ["Se", "4i", 0.2584, 0, 0.7009], ["Se", "8j", 0.221, 0.3453, 0.699]], "relaxed_in": "r²SCAN+rVV10", "starting_structure": "a calculated one from the Alexandria database"}, "values": {"refractive_index_at_long_wavelengths": 2.4, "electronic_permittivity": 5.75, "refractive_index_at_589_nm": 2.72, "refractive_index_at_589_nm_by_polarisation": {"perpendicular to the ab plane": 2.48, "along b": 2.83, "along a": 2.83}, "birefringence_at_long_wavelengths": 0.173, "birefringence_at_589_nm": 0.355, "abbe_number": null, "onset_of_direct_absorption_at_1_per_μm_eV": 2.25, "onset_above_band_gap_eV": 0.2, "onset_of_direct_absorption_at_10_per_μm_eV": 2.38, "direct_absorption_at_589_nm_per_μm": 0, "efficiency_of_an_ideal_solar_cell_0.5_μm_thick_by_direct_absorption_percent": 15.9}, "ground_state": {"method": "r²SCAN+rVV10", "program": "dft", "energy_above_hull_meV_per_atom": 43, "magnetic_order": "ferromagnetic", "kind_of_order_is_decided_in_this_method": false}, "notes_on_the_results": {"notes": ["Every transition is moved up by 0.53 eV, which makes the least direct gap 2.21 eV, as in HSE06. The band gap in HSE06 is 2.05 eV, and without phonons nothing is absorbed between the two.", "The transition across r²SCAN+rVV10's least direct gap, at Γ, is weak: its Kane energy 2|p|²/m is 0.65 eV, as a mean over polarisations. That is summed over the 2 transitions within about 0.03 eV of the lowest. The first transition at that point whose mean Kane energy is 1 eV or more lies 1.26 eV higher.", "The polarisations' onsets lie close together: their spread, from where one reaches 1 per μm to where all do, is 0.06 eV.", "Up to 9 eV, the mean ε₂, smoothed by 0.1 eV, has peaks of 2.3 at 3.0 eV, 6.3 at 4.0 eV, 6.4 at 6.3 eV and 6.3 at 7.7 eV.", "The mean index rises by 0.1475 from 656 to 486 nm, for an Abbe number of 11.7, which doesn't count, since the crystal absorbs at or near those wavelengths.", "Sunlight (AM1.5G) offers 13.6 mA/cm² above the band gap of 2.05 eV, of which a film 500 nm thick on a mirror, with no reflection at its front, absorbs 9.9 by direct transitions. With only the radiative loss of a perfect absorber with that gap, a film's efficiency would be 15.9%.", "The remaining notes are on the crystal's structure and ground state.", "The magnetic order is undecided, since the lowest states are too close to rank with confidence.", "The gap depends on the order: in r²SCAN+rVV10 and on the same k-points, another state, with opposed spins and no net moment, has a gap that is 0.07 eV wider."]}, "run_times": {"this_property": ["HSE06 single point with band energies (12 atoms, 3×3×3 k-mesh, bands at 7 k-points, spin-polarised): 60 s on 16 vCPUs (Intel Xeon).", "r²SCAN+rVV10 single point with independent-particle optics (12 atoms, 160 k-points, 80-point k-mesh for the optics, 154 bands, k·p interpolation between the k-points, spin-polarised): 76 s on 16 vCPUs (Intel Xeon).", "r²SCAN+rVV10 single point with independent-particle optics (12 atoms, 160 k-points, 1 k-point for the optics, 37 empty bands, spin-polarised): 86 s on 16 vCPUs (Intel Xeon).", "Together these used 59 vCPU-minutes."]}}